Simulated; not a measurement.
{"material": "amorphous Be₀.₇Ta₀.₃O₀.₈₈N₀.₃₈ on 4H-SiC", "family": "amorphous insulators on GaN and silicon carbide", "design": {"channel": "4H-SiC", "host": "Be", "guest": "Ta", "share": 0.3, "nitrogen": 0.3}, "what": "one cell of amorphous Be₀.₇Ta₀.₃O₀.₈₈N₀.₃₈", "formula": "Be40Ta17N21O51", "method": "Quenched from the melt with the learned potential PET-MAD, which also gave the vibrations, and relaxed with its cell in r²SCAN (our DFT code). The gap with vibrations is from one snapshot, so its difference from the gap at rest is noisy. A gap is at Γ. It passes over one filled level for every 20 anions, and up to as many empty ones that are spread over fewer than ten atoms. The optical permittivity is from r²SCAN in VASP.", "check_against_measurements": {"summary": "Barriers for holes were compared with 18 photoemission values from three groups, mostly of simple oxides on GaN. A change of insulator within one group's values was 0.63 eV off, against 1.03 eV for predicting no change, but among the metal oxides alone it was hardly better than predicting no change. Barriers for electrons failed the same check (1.6 eV off, no better than no change), and oxynitrides, the interface's own dipole and the other properties are unchecked.", "properties": {"barrier for holes": {"bar": "missed, with an error in a change of 0.63 eV, where 0.5 was allowed and predicting no change gives 1.03", "least_change_taken_as_resolved": "0.65 eV"}}, "failed": {"barrier for electrons": "an error in a change of 1.63 eV, against a bar of 0.50 and 1.60 for predicting no change"}}, "known_limit": "Against 12 measured cases on GaN and SiC, ten of this method's conduction edges were within about 0.8 eV, as often high as low. MgO's was about 3 eV too low, and that of an oxide of Al and Ti 1.5 eV too high. So a change in the barrier for electrons between insulators was no better than predicting none.", "caveats": ["By our own rule, a cell is partly crystallised if its cations' strongest Bragg peak is over half a perfect crystal's. Glassy ones have 0.15 to 0.4 of it, and some lie between.", "The hybrid's gaps of these glasses can miss those of real films by about 2 eV either way. Silica's is 9.9 eV against a measured 8.9 (Afanas'ev and Stesmans, 2000), and MgO's barriers on GaN are 2.3 eV for holes and 0.1 for electrons, against a measured 1.2 and 2.8 (Supardan and colleagues, 2019)."], "quench_ps": 14.7, "partly_crystallised": false, "density_g_cm3": 5.563, "optical_permittivity_zz": 4.297, "gap_ev": {"r2scan": 3.594, "hse06": 4.171, "dielectric_dependent_pbe0": 4.791, "dielectric_dependent_pbe0_with_vibrations": 5.053}, "cations": {"Be": {"anions_around": 3.45, "median_bond_angstrom": 1.631}, "Ta": {"anions_around": 5.529, "median_bond_angstrom": 2.007}}, "largest_force_left_ev_angstrom": 0.037, "structure_from_learned_potential": {"lattice_angstrom": [[11.187, 0.0, 0.0], [0.0, 11.187, 0.0], [0.0, 0.0, 11.187]], "sites_fractional": [["N", 0.5166, 0.7281, 0.9432], ["Be", 0.262, 0.6346, 0.7031], ["Be", 0.0999, 0.4367, 0.3723], ["O", 0.9682, 0.4352, 0.417], ["O", 0.1793, 0.0199, 0.9929], ["Be", 0.9015, 0.0925, 0.2556], ["Be", 0.8628, 0.431, 0.1233], ["Be", 0.4178, 0.9017, 0.4001], ["N", 0.2098, 0.4107, 0.4613], ["O", 0.8624, 0.7757, 0.5203], ["O", 0.2691, 0.6337, 0.5679], ["Be", 0.7096, 0.7284, 0.7662], ["Ta", 0.2797, 0.0772, 0.8742], ["O", 0.9389, 0.3634, 0.209], ["O", 0.2407, 0.4028, 0.7179], ["N", 0.3857, 0.2327, 0.3823], ["N", 0.9144, 0.5329, 0.611], ["Be", 0.394, 0.1189, 0.2877], ["Be", 0.0994, 0.9028, 0.9677], ["N", 0.9388, 0.7109, 0.2691], ["Be", 0.2719, 0.5052, 0.2392], ["N", 0.3451, 0.9526, 0.7613], ["O", 0.9003, 0.1906, 0.361], ["O", 0.352, 0.712, 0.7717], ["O", 0.0531, 0.3033, 0.6235], ["Be", 0.4858, 0.7122, 0.7999], ["Ta", 0.3728, 0.3813, 0.8141], ["O", 0.8405, 0.5586, 0.0857], ["O", 0.402, 0.8856, 0.1182], ["Ta", 0.599, 0.3311, 0.6779], ["O", 0.7376, 0.7645, 0.1031], ["O", 0.1102, 0.3385, 0.0459], ["O", 0.5798, 0.3239, 0.1656], ["Be", 0.4583, 0.1481, 0.481], ["O", 0.7461, 0.9475, 0.9299], ["N", 0.1617, 0.0973, 0.4986], ["Be", 0.1767, 0.3737, 0.5997], ["N", 0.7112, 0.0152, 0.489], ["O", 0.3818, 0.5079, 0.9175], ["Be", 0.5262, 0.7779, 0.5186], ["Be", 0.5405, 0.1178, 0.8698], ["O", 0.5858, 0.0289, 0.7663], ["Ta", 0.272, 0.2756, 0.0999], ["Be", 0.0597, 0.3218, 0.1738], ["O", 0.9616, 0.2412, 0.8817], ["O", 0.9695, 0.475, 0.8785], ["N", 0.3045, 0.25, 0.9289], ["Be", 0.0958, 0.1549, 0.6171], ["Be", 0.9562, 0.3863, 0.5509], ["Be", 0.6725, 0.285, 0.2556], ["O", 0.188, 0.8004, 0.1849], ["Be", 0.6737, 0.4657, 0.4185], ["Ta", 0.7413, 0.1858, 0.4613], ["Be", 0.8347, 0.6732, 0.1554], ["O", 0.6223, 0.1715, 0.9845], ["Be", 0.26, 0.2977, 0.3813], ["O", 0.097, 0.7057, 0.4414], ["O", 0.4749, 0.0228, 0.3602], ["Be", 0.2907, 0.8276, 0.8136], ["O", 0.7486, 0.8676, 0.7064], ["O", 0.5958, 0.6664, 0.7276], ["N", 0.1598, 0.247, 0.2551], ["N", 0.6763, 0.1445, 0.2927], ["Ta", 0.901, 0.2154, 0.7182], ["O", 0.671, 0.4767, 0.5672], ["Be", 0.7128, 0.986, 0.8], ["O", 0.4116, 0.0686, 0.5836], ["Be", 0.0206, 0.3558, 0.937], ["Be", 0.4611, 0.0135, 0.0809], ["N", 0.3106, 0.6117, 0.3336], ["Be", 0.4919, 0.5803, 0.9588], ["Be", 0.1003, 0.7908, 0.7477], ["O", 0.5239, 0.8093, 0.3765], ["O", 0.6022, 0.9588, 0.1353], ["Ta", 0.7966, 0.1879, 0.9758], ["O", 0.5134, 0.6431, 0.5181], ["N", 0.8001, 0.3467, 0.0256], ["O", 0.7448, 0.3558, 0.352], ["O", 0.961, 0.7761, 0.7353], ["N", 0.5791, 0.2453, 0.5183], ["O", 0.972, 0.8794, 0.0233], ["N", 0.3478, 0.4097, 0.1626], ["O", 0.4375, 0.0504, 0.9463], ["O", 0.5257, 0.6531, 0.1862], ["O", 0.5024, 0.2449, 0.7946], ["Ta", 0.5535, 0.7876, 0.0909], ["Be", 0.8902, 0.336, 0.3345], ["N", 0.4822, 0.4494, 0.6882], ["Ta", 0.9653, 0.6001, 0.7616], ["Be", 0.9223, 0.8683, 0.2969], ["Be", 0.5436, 0.2148, 0.0931], ["O", 0.7834, 0.1239, 0.7998], ["O", 0.1285, 0.6331, 0.7514], ["O", 0.188, 0.1163, 0.7254], ["Ta", 0.8212, 0.9241, 0.0711], ["Ta", 0.8965, 0.6346, 0.4449], ["O", 0.2717, 0.0143, 0.2639], ["O", 0.9698, 0.0875, 0.6493], ["O", 0.1275, 0.5156, 0.2477], ["O", 0.7518, 0.5881, 0.3905], ["O", 0.803, 0.6432, 0.8346], ["Ta", 0.7582, 0.4859, 0.9229], ["O", 0.3077, 0.868, 0.4748], ["Ta", 0.1328, 0.0854, 0.3312], ["Ta", 0.6464, 0.986, 0.3241], ["Be", 0.7885, 0.4444, 0.6371], ["Be", 0.2807, 0.9018, 0.1783], ["O", 0.5401, 0.8782, 0.6033], ["N", 0.8256, 0.2958, 0.5806], ["Ta", 0.1147, 0.6873, 0.2775], ["N", 0.0048, 0.9856, 0.2889], ["Be", 0.8705, 0.8288, 0.6495], ["O", 0.6062, 0.5079, 0.9706], ["Be", 0.4869, 0.325, 0.4247], ["Be", 0.2151, 0.7584, 0.5283], ["Be", 0.6664, 0.93, 0.6031], ["Be", 0.5652, 0.5669, 0.6282], ["N", 0.8535, 0.0979, 0.109], ["N", 0.5244, 0.4542, 0.36], ["O", 0.1606, 0.8339, 0.8668], ["O", 0.1619, 0.844, 0.6322], ["O", 0.4206, 0.1502, 0.1446], ["Be", 0.4827, 0.3987, 0.2242], ["N", 0.7399, 0.3921, 0.7759], ["Ta", 0.4782, 0.6198, 0.3496], ["O", 0.7937, 0.9105, 0.2643], ["Be", 0.4798, 0.9792, 0.6881], ["Be", 0.2686, 0.5436, 0.468], ["Ta", 0.2595, 0.9893, 0.6036]]}, "structure_after_r2scan": {"lattice_angstrom": [[11.415, -0.021, -0.149], [-0.021, 10.822, 0.153], [-0.149, 0.153, 10.989]], "sites_fractional": [["N", 0.5219, 0.7332, 0.9403], ["Be", 0.2505, 0.6039, 0.7039], ["Be", 0.0889, 0.4411, 0.366], ["O", 0.9604, 0.4488, 0.4167], ["O", 0.2076, 0.004, 0.0361], ["Be", 0.9081, 0.0973, 0.2643], ["Be", 0.878, 0.4245, 0.1222], ["Be", 0.3908, 0.9108, 0.3628], ["N", 0.1987, 0.4055, 0.4562], ["O", 0.8838, 0.8045, 0.493], ["O", 0.2476, 0.6268, 0.5635], ["Be", 0.7077, 0.7291, 0.761], ["Ta", 0.2799, 0.0545, 0.8859], ["O", 0.9525, 0.3555, 0.2155], ["O", 0.2406, 0.4354, 0.7187], ["N", 0.3888, 0.2447, 0.3881], ["N", 0.9087, 0.5429, 0.6106], ["Be", 0.4288, 0.149, 0.292], ["Be", 0.117, 0.8669, 0.0032], ["N", 0.942, 0.6886, 0.2709], ["Be", 0.2626, 0.503, 0.2367], ["N", 0.3555, 0.9418, 0.7704], ["O", 0.8878, 0.1925, 0.3668], ["O", 0.3507, 0.6914, 0.7673], ["O", 0.0548, 0.3059, 0.6295], ["Be", 0.4847, 0.6948, 0.802], ["Ta", 0.3744, 0.3823, 0.8157], ["O", 0.853, 0.5557, 0.0817], ["O", 0.4007, 0.881, 0.1053], ["Ta", 0.5954, 0.3336, 0.6799], ["O", 0.7362, 0.7596, 0.1149], ["O", 0.1074, 0.3297, 0.0444], ["O", 0.5711, 0.3381, 0.158], ["Be", 0.4621, 0.1505, 0.4859], ["O", 0.7637, 0.9507, 0.9388], ["N", 0.174, 0.1, 0.4973], ["Be", 0.1725, 0.3832, 0.6023], ["N", 0.7081, 0.0122, 0.4874], ["O", 0.4041, 0.4967, 0.9285], ["Be", 0.4559, 0.7902, 0.5501], ["Be", 0.5439, 0.1179, 0.8773], ["O", 0.5893, 0.0246, 0.782], ["Ta", 0.2684, 0.2693, 0.0961], ["Be", 0.0612, 0.2977, 0.1726], ["O", 0.9619, 0.2313, 0.8806], ["O", 0.9688, 0.4733, 0.8762], ["N", 0.298, 0.2414, 0.9211], ["Be", 0.0983, 0.1486, 0.6158], ["Be", 0.952, 0.3935, 0.5541], ["Be", 0.667, 0.2982, 0.2481], ["O", 0.1765, 0.7891, 0.1258], ["Be", 0.6667, 0.4765, 0.4118], ["Ta", 0.7357, 0.1863, 0.4573], ["Be", 0.8336, 0.6632, 0.1606], ["O", 0.6278, 0.1717, 0.9893], ["Be", 0.2556, 0.2871, 0.3876], ["O", 0.1283, 0.7615, 0.4099], ["O", 0.4718, 0.0315, 0.3693], ["Be", 0.2962, 0.8106, 0.8136], ["O", 0.7513, 0.8645, 0.6981], ["O", 0.5944, 0.6626, 0.7269], ["N", 0.1661, 0.2189, 0.2482], ["N", 0.6622, 0.1519, 0.2903], ["Ta", 0.906, 0.2084, 0.7122], ["O", 0.6667, 0.4859, 0.5626], ["Be", 0.7178, 0.9844, 0.8035], ["O", 0.4175, 0.08, 0.5985], ["Be", 0.0193, 0.3499, 0.9338], ["Be", 0.4624, 0.0135, 0.0858], ["N", 0.3038, 0.6161, 0.3248], ["Be", 0.5022, 0.5794, 0.9965], ["Be", 0.1041, 0.7982, 0.7484], ["O", 0.5143, 0.8163, 0.3205], ["O", 0.5964, 0.965, 0.1354], ["Ta", 0.7997, 0.1786, 0.9757], ["O", 0.4926, 0.6587, 0.5124], ["N", 0.8091, 0.3391, 0.0285], ["O", 0.7435, 0.37, 0.3423], ["O", 0.9659, 0.7924, 0.7282], ["N", 0.5817, 0.2492, 0.5206], ["O", 0.9803, 0.8651, 0.0337], ["N", 0.3377, 0.4073, 0.163], ["O", 0.4387, 0.0562, 0.9495], ["O", 0.5043, 0.6267, 0.1565], ["O", 0.5024, 0.248, 0.802], ["Ta", 0.5504, 0.7869, 0.0925], ["Be", 0.8848, 0.3387, 0.3353], ["N", 0.4755, 0.4496, 0.6789], ["Ta", 0.9625, 0.6095, 0.7621], ["Be", 0.9002, 0.8918, 0.3675], ["Be", 0.5467, 0.2198, 0.0913], ["O", 0.7843, 0.1202, 0.7897], ["O", 0.1244, 0.642, 0.7604], ["O", 0.1896, 0.1046, 0.7307], ["Ta", 0.8371, 0.9135, 0.0852], ["Ta", 0.8853, 0.634, 0.4309], ["O", 0.2731, 0.9502, 0.2797], ["O", 0.9742, 0.0787, 0.641], ["O", 0.1234, 0.518, 0.2438], ["O", 0.7371, 0.6091, 0.3809], ["O", 0.8061, 0.6508, 0.8338], ["Ta", 0.7618, 0.4867, 0.9231], ["O", 0.3395, 0.8559, 0.4929], ["Ta", 0.1481, 0.0565, 0.3319], ["Ta", 0.6361, 0.9812, 0.3193], ["Be", 0.7841, 0.4468, 0.6345], ["Be", 0.2719, 0.9028, 0.1398], ["O", 0.5367, 0.8791, 0.6099], ["N", 0.8279, 0.3025, 0.5784], ["Ta", 0.1165, 0.6977, 0.26], ["N", 0.0004, 0.9852, 0.3124], ["Be", 0.8763, 0.8447, 0.6356], ["O", 0.6196, 0.5128, 0.9777], ["Be", 0.4874, 0.3391, 0.4311], ["Be", 0.2185, 0.7622, 0.5241], ["Be", 0.6614, 0.9186, 0.5967], ["Be", 0.5594, 0.574, 0.6189], ["N", 0.8625, 0.0938, 0.1171], ["N", 0.524, 0.466, 0.3567], ["O", 0.1715, 0.8486, 0.8712], ["O", 0.1715, 0.8466, 0.6316], ["O", 0.4245, 0.1516, 0.1482], ["Be", 0.4757, 0.411, 0.2191], ["N", 0.7371, 0.3953, 0.7744], ["Ta", 0.4681, 0.6342, 0.3396], ["O", 0.79, 0.9108, 0.2777], ["Be", 0.487, 0.9799, 0.6988], ["Be", 0.2613, 0.5417, 0.46], ["Ta", 0.2714, 0.9925, 0.6132]]}, "run_times": ["r²SCAN and HSE06 on the channel's crystal in our DFT code (8 atoms): 8 s on 16 vCPUs (Intel Xeon).", "melt, quench and vibrations of the glass with PET-MAD, 6 runs (129 atoms): 2,980 to 4,821 s each on 4 vCPUs (AMD EPYC).", "r²SCAN relaxation of the glass in our DFT code, 6 runs (129 atoms): 177 to 605 s each on 16 vCPUs (AMD EPYC, Intel Xeon).", "levels of the glass in our DFT code, once with HSE06 and twice with dielectric-dependent PBE0, 6 runs (129 atoms): 220 to 922 s each on 16 vCPUs (AMD EPYC, Intel Xeon).", "melt and quench of the insulator on the channel with PET-MAD, 10 runs (300 atoms): 934 to 1,247 s each on 16 vCPUs (AMD EPYC, Intel Xeon).", "r²SCAN relaxation of the stack in our DFT code, 10 runs (396 atoms): 188 to 365 s each on 16 vCPUs (AMD EPYC, Intel Xeon)."]}